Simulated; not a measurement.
{"formula": "La5CrPb3", "space_group": "P-62m", "property": "orbital make-up of the electronic states", "method": {"name": "r²SCAN, with Löwdin's projections of the states", "program": "our DFT code", "known_error": "In our tests on 61 crystals, our DFT code and VASP agreed within 0.05 eV on a centre and 1 point on a share nine times in ten, but another choice of orbitals often changes a share by 10 to 60% of itself, and typically moves a centre by 0.1 eV, or by 0.3 for an early metal's d and 0.7 for a metal's p."}, "notes": ["Our DFT code projects the states on free atoms' orbitals, made orthogonal by Löwdin's method, and our own script averages over energy, so counts and shares are approximate.", "A shell's centre is the mean energy of the middle 80% of its filled states, over all its element's atoms, and its marks are the means around their 10% and 90% points. Its count includes its share of the bonds, so a formally empty shell has one too.", "Energies are from the Fermi level, and states are counted down to −12 eV, or −17 for La 5d, Cr 3d, Pb 6s and Pb 6p. A shell may have gaps between its marks, so its centre is a mean and needn't be a level. Weight in a distant band can pull a mark far out, and the centre too.", "Densities of states are of both spins, and are converged to about 5%, except beside narrow peaks and in dips. Those at the Fermi level are averaged over about 0.1 eV, so beside a steep edge they take in its tail.", "The rest of the states lies in shells that aren't named, such as most elements' outer s, or in no orbital, as between the atoms. Most metals' empty p shells aren't projected on, so their neighbours' counts and shares take in part of that weight.", "The d shell of La is wide enough to take in part of the neighbours' states, so its weight in the filled states and at the Fermi level can be too high.", "The f shell of La is empty in the free atom, so its count is mixed in from other states, and its weight in the filled states and at the Fermi level depends much on the projection.", "These states are calculated without spin–orbit coupling, which would split Pb 6p.", "The remaining notes are on the crystal's structure and ground state.", "r²SCAN puts the magnetic metals Cr, Fe and Co too low in energy beside many of their compounds, so one that has been made can seem unstable, most of all where that element is among its competing phases.", "r²SCAN can give a metal moments that are too large, or that the real one lacks, and can choose the wrong order."], "structure": {"cell": {"a": 9.848, "c": 6.972}, "sites": [["La", "3f", 0.258, 0, 0], ["La", "3g", 0.705, 0, 0.5], ["La", "4h", "1/3", "2/3", 0.2332], ["Cr", "2e", 0, 0, 0.3142], ["Pb", "3f", 0.6149, 0, 0], ["Pb", "3g", 0.3618, 0, 0.5]], "relaxed_in": "r²SCAN", "starting_structure": "a calculated one from the Materials Project"}, "values": {"filled_shells": {"La 5d": {"electrons_per_atom": 2.1, "centre_eV": -1.49, "lower_mark_eV": -5.1, "upper_mark_eV": -0.3}, "La 4f": {"electrons_per_atom": 0.1, "centre_eV": -1.12, "lower_mark_eV": -3.0, "upper_mark_eV": -0.3}, "Cr 3d": {"electrons_per_atom": 4.8, "centre_eV": -1.95, "lower_mark_eV": -2.4, "upper_mark_eV": -1.0}, "Pb 6s": {"electrons_per_atom": 1.5, "centre_eV": -8.38, "lower_mark_eV": -8.7, "upper_mark_eV": -7.6}, "Pb 6p": {"electrons_per_atom": 2.9, "centre_eV": -1.61, "lower_mark_eV": -2.7, "upper_mark_eV": -0.6}}, "states_at_the_fermi_level_per_eV_per_atom": 0.72, "mean_states_per_eV_per_atom_in_ranges_from_the_fermi_level": {"−1.5 to 0 eV": 0.9, "−0.3 to 0 eV": 0.45, "0 to 0.3 eV": 0.99, "0 to 1.5 eV": 1.18}, "shares_at_the_fermi_level_percent": {"La 5d": 78, "Pb 6p": 8, "La 4f": 5, "Cr 3d": 2, "Pb 6s": 1, "the rest": 5}, "states_at_the_fermi_level_per_eV_per_atom_of_its_element": {"La 5d": 1.01, "La 4f": 0.068, "Cr 3d": 0.15, "Pb 6s": 0.015, "Pb 6p": 0.18}}, "ground_state": {"method": "r²SCAN", "program": "our DFT code", "energy_above_hull_meV_per_atom": 135, "magnetic_order": "antiferromagnetic"}, "notes_on_the_results": {"notes": ["Within 1.5 eV of the Fermi level the density of states, per eV and atom and averaged over about 0.1 eV, is highest (2.43) at the upper end of that range. Within 1.5 eV of the Fermi level it is lowest (0.38) at −0.20 eV.", "The remaining notes are on the crystal's structure and ground state.", "The crystal's relaxation began in space group P6_3/mcm with 18 atoms in the primitive cell, and didn't keep that symmetry.", "Against the structure on which the magnetic orders were first compared, the lowest one's relaxation shifts atoms by up to 0.44 Å."]}, "run_times": {"this_property": ["Our DFT code, r²SCAN single point with density of states (36 atoms, 48 k-points, 320-point k-mesh for the density of states, spin-polarised): 8.2 min on 16 vCPUs (AMD EPYC)."]}}